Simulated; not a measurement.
{"property": "formation energy and charge levels of a defect in a 2D semiconductor or insulator", "host": "monolayer MoTe₂ (2H)", "formula": "MoTe2", "defect": "Pt on a site of Te", "symbol": "Pt_Te", "series": ["Atoms on a site of Te, in monolayer MoTe₂, with what is put in changing", "Monolayers with Pt on the site of an anion, with the host changing"], "method": "Plane-wave PAW DFT in our DFT code, on a free-standing monolayer that repeats only in its plane, with no symmetry and no vibrations. r²SCAN+rVV10 made 76 rough relaxations in a cell of 36 sites at one k-point, from different sites, remade bonds, random moves and net spins, and from the lowest neutral shapes among 120 relaxations in the learned potential PET-MAD and in another. r²SCAN+rVV10 relaxed the lowest few at each charge in the main cell of 108 sites at Γ, and HSE06, which has no dispersion here, relaxed the lowest few of those, and each charge's shape at the next. r²SCAN+rVV10 also tried HSE06's lowest. rev-vdW-DF2 relaxed only r²SCAN+rVV10's lowest, or failing that HSE06's. Each of these three functionals has its own lattice, which is held. Forces were brought under 0.025 eV/Å. The charges from −2 to +2 were tried. The screened hybrid is a single point on HSE06's structure. It is r²SCAN with a share of exact exchange that follows the sheet's calculated screening, from 5% at short range to 100% at long range. Spin–orbit coupling is only in the values that name it, which are single points with any moment along the normal. Each listed charge's lowest state in the main cell was tested by our DFT code's search for lower electronic states. A charged cell is corrected to a lone defect by our own form of the dielectric-slab correction (after Komsa and others, Phys. Rev. X 4, 031044), with r²SCAN+rVV10's static polarisabilities and the far atoms' potentials.", "lab_check_and_known_error": "This kind missed its lab check for levels, sites and ionisation energies, and passed it for the type of doping. The levels were measured by tunnelling in Mo and W dichalcogenides on substrates, while these sheets are free, and are themselves uncertain by 0.1 to 0.35 eV. With spin–orbit shifts added, HSE06's one-electron levels missed 21 measured depths by 0.30 eV on average (14% of the gap, against a mark of 10%), mostly by being shallower, and ordered 87% of clearly different pairs rightly. Its charge transition levels missed 12 by 0.29 eV (15%), the screened hybrid's by 0.27 (14%), and both ordered only 55% rightly. HSE06 had the measured type of doping in 24 of 26 cases, and the site, shape or spin in 10 of 14, some of them measured on thicker crystals, and two hosts' ionisation energies missed by 3% on average. Before doubtful measurements were set aside those were 25 of 29, 10 of 15 and, for three hosts, 6%. No formation energy was checked against a measurement. In r²SCAN+rVV10, and mostly in Mo and W dichalcogenides, a cell about twice as large moved formation energies and levels by 0.02 eV on average (under 1% of the mean energy or gap), though a shallow carrier's can move by 0.2. In that functional VASP repeated 49 formation energies to 0.02 eV on average (0.7% of their mean size), and 99 levels to under 0.01 eV (0.3% of the gap). In 59 cases from across this kind, a search with three times the starts found an HSE06 state that was over 0.1 eV lower (4% of a typical gap) at 10 of 195 charges, by up to 0.85 eV, though at none in a Mo or W dichalcogenide.", "definitions": "A defect counts as named while its guests stay near their sites and no other atom leaves its own by most of a bond. Other defects of the same atoms, such as swaps, weren't searched in full. Charge transition levels are thermodynamic, between the lowest shapes and spins found at each charge, and include the weakly screened energy of charging a sheet in vacuum. Of the band gaps, only the screened hybrid's and G₀W₀'s have that energy too, so a level just beyond another method's edge (a negative depth) can be inside a free sheet's gap. The screened hybrid's depths can be a few tenths of an eV too large, as its gap is mostly wider than G₀W₀'s and lacks spin–orbit coupling. A substrate or a dielectric would narrow the gap, and make donors and acceptors shallower. A carrier spreads over the cell if its mean weight on the outer half of the atoms is over 60% of that on all. A charge that is only such a carrier isn't counted, and a method that doesn't hold a charge has no value for its levels. A defect that is positive at mid-gap acts as a donor, and one that is negative as an acceptor, while a neutral one may still be a deep trap. There two charges are given where a level lies within 0.1 eV, and a neutral defect's spread carrier counts as given up. The screening length is 2π times the in-plane polarisability. One-electron levels are Kohn–Sham eigenvalues above that method's valence band, aligned by the far atoms with no charge correction. They're among the ten bands on either side of the last filled one, less those that spread over the cell. Without spin or spin–orbit coupling each holds two electrons. HSE06's solid reservoirs have r²SCAN+rVV10's cells, which are scaled to its own minimum unless they hold layers, chains or molecules. In a limit that is rich in one of the host's elements, the monolayer sets the other's, and no further compound is considered. A method in which the monolayer is unstable against its elements has no such limits. Heights count from the bent sheet, and nearest atoms are in Å from the defect's middle, with z along the normal. Moments are Hirshfeld's. A small v is a vacancy.", "notes": ["HSE06 suits metals poorly, so its formation energies that rest on metallic Pt are less sure, though the levels don't rest on that. In HSE06, r²SCAN+rVV10 and rev-vdW-DF2 that metal has a cohesion of about 4.9, 6.1 and 5.9 eV an atom.", "Pt_Te(-1) has opposed moments in HSE06, which favours them, so it may be a broken-symmetry stand-in for the true spin state. Its largest moment is 0.7 μB there, and 0.6 in r²SCAN+rVV10.", "Pt_Te(-2) has opposed moments in HSE06, which favours them, so it may be a broken-symmetry stand-in for the true spin state. Its largest moment is 1.0 μB there, and 0.7 in r²SCAN+rVV10.", "In HSE06 the level to the charge +2 lies well inside the valence band, and isn't listed."], "host_values": {"lattice_constants_Å": {"HSE06": [3.512], "r²SCAN+rVV10": [3.54], "rev-vdW-DF2": [3.538]}, "bonds_in_HSE06_Å": {"Mo–Te": [2.7]}, "band_gap_eV": {"HSE06": 1.57, "screened hybrid": 1.9, "r²SCAN+rVV10": 1.17, "rev-vdW-DF2": 1.11, "r²SCAN+rVV10 with spin–orbit coupling": 1.04, "G₀W₀ from r²SCAN, on HSE06's structure": 1.67}, "valence_band_from_the_vacuum_eV": {"HSE06": -5.22, "screened hybrid": -5.4, "r²SCAN+rVV10": -5.08, "rev-vdW-DF2": -5.08, "r²SCAN+rVV10 with spin–orbit coupling": -4.95}, "static_screening_length_in_r²SCAN+rVV10_Å": 67.6, "carriers_trapped_by_the_perfect_sheet": {"about": "In the same cells and methods, the sheet with no defect was searched for a pair of holes or of electrons that traps itself, from joined atoms and broken bonds, and in HSE06 for a single carrier, from a few distortions. A positive depth means that they are lower trapped than in the band, and a negative one that the state is metastable. No barrier to trapping was calculated, and none of this was checked against a measurement.", "states": [{"carriers": "an electron", "structure_in_HSE06": "No bond is made or broken. The largest moment is 0.78 μB, on Mo.", "transition": "(0/-1)", "below_the_conduction_band_eV": {"HSE06": -0.06, "screened hybrid": 0.02}}, {"carriers": "two electrons", "structure_in_HSE06": "No bond is made or broken. The largest moment is 0.80 μB, on Mo.", "transition": "(0/-2)", "below_the_conduction_band_eV": {"HSE06": -0.33, "screened hybrid": -0.24}}]}, "formation_energy_eV_per_formula_unit": {"HSE06": -1.0, "r²SCAN+rVV10": -0.66, "rev-vdW-DF2": -0.53}}, "formation_energy_when_neutral_eV": {"from fcc Pt and solid Te (P3_121)": {"HSE06": 2.2, "r²SCAN+rVV10": 2.42, "rev-vdW-DF2": 2.14}, "on the two limits": "They are lower bounds, since a guest's own compounds with the host's elements may form first, which can raise them by several eV.", "Mo-rich, with Pt from fcc Pt": {"HSE06": 1.7, "r²SCAN+rVV10": 2.09, "rev-vdW-DF2": 1.87}, "Te-rich, with Pt from fcc Pt": {"HSE06": 2.2, "r²SCAN+rVV10": 2.42, "rev-vdW-DF2": 2.14}}, "charge_with_the_Fermi_level_at_mid_gap": {"HSE06": "0", "screened hybrid": "0", "r²SCAN+rVV10": "0", "rev-vdW-DF2": "0"}, "charges_stable_within_the_gap": {"HSE06": [0, -1], "screened hybrid": [1, 0, -1]}, "charge_transition_levels": [{"transition": "(+1/0)", "from_the_vacuum_eV": {"HSE06": -5.29, "screened hybrid": -5.23, "r²SCAN+rVV10": -5.24, "rev-vdW-DF2": -5.27, "r²SCAN+rVV10 with spin–orbit coupling": -5.18}, "above_the_valence_band_eV": {"HSE06": -0.08, "screened hybrid": 0.17, "r²SCAN+rVV10": -0.17, "rev-vdW-DF2": -0.19, "r²SCAN+rVV10 with spin–orbit coupling": -0.23}, "below_the_conduction_band_eV": {"HSE06": 1.64, "screened hybrid": 1.74, "r²SCAN+rVV10": 1.34, "rev-vdW-DF2": 1.3, "r²SCAN+rVV10 with spin–orbit coupling": 1.27}}, {"transition": "(0/-1)", "from_the_vacuum_eV": {"HSE06": -3.99, "screened hybrid": -3.93, "r²SCAN+rVV10": -4.0, "rev-vdW-DF2": -3.96, "r²SCAN+rVV10 with spin–orbit coupling": -3.99}, "above_the_valence_band_eV": {"HSE06": 1.23, "screened hybrid": 1.47, "r²SCAN+rVV10": 1.08, "rev-vdW-DF2": 1.12, "r²SCAN+rVV10 with spin–orbit coupling": 0.96}, "below_the_conduction_band_eV": {"HSE06": 0.34, "screened hybrid": 0.44, "r²SCAN+rVV10": 0.09, "rev-vdW-DF2": -0.02, "r²SCAN+rVV10 with spin–orbit coupling": 0.08}}, {"transition": "(-1/-2)", "from_the_vacuum_eV": {"HSE06": -3.35, "screened hybrid": -3.31, "r²SCAN+rVV10": -3.38, "rev-vdW-DF2": -3.33, "r²SCAN+rVV10 with spin–orbit coupling": -3.37}, "above_the_valence_band_eV": {"HSE06": 1.86, "screened hybrid": 2.09, "r²SCAN+rVV10": 1.7, "rev-vdW-DF2": 1.75, "r²SCAN+rVV10 with spin–orbit coupling": 1.58}, "below_the_conduction_band_eV": {"HSE06": -0.29, "screened hybrid": -0.19, "r²SCAN+rVV10": -0.52, "rev-vdW-DF2": -0.64, "r²SCAN+rVV10 with spin–orbit coupling": -0.54}, "notes_on_the_results": {"caution": ["In HSE06 and the screened hybrid the perfect sheet's own level for trapped electrons is deeper than this one or within 0.2 eV of it, so in this step the defect holds them little better, if at all."]}}], "agreement_of_the_methods": "HSE06, r²SCAN+rVV10 and rev-vdW-DF2 agree on the sign of the formation energy from the elements, and span 0.28 eV, or 12% of the largest. HSE06, screened hybrid, r²SCAN+rVV10 and rev-vdW-DF2 agree on its charge at mid-gap. From the vacuum, the 4 functionals' (+1/0) levels span 0.06 eV, or 4% of HSE06's gap. From the vacuum, the 4 functionals' (0/-1) levels span 0.07 eV, or 4% of HSE06's gap. From the vacuum, the 4 functionals' (-1/-2) levels span 0.07 eV, or 4% of HSE06's gap.", "states": [{"charge": 1, "method": "HSE06", "net_spin_μB": 1, "structure": "One Pt lies 0.28 Å inwards and 0.09 Å sideways from a site of Te, with 3 Mo at 2.58 (×2) and 2.66 Å.", "largest_moments_μB": ["Mo 0.29", "Mo 0.29", "Mo 0.17", "Pt 0.15", "Mo 0.10", "Mo 0.10", "Mo 0.06"], "Bader_charges_e": ["Pt -0.61"], "one_electron_levels_in_the_gap_eV": {"HSE06": ["1.00: up, empty, 65% on Mo, 25% on Te, 10% on Pt", "1.22: up, empty, 64% on Mo, 26% on Te, 10% on Pt", "0.46: down, empty, 67% on Mo, 22% on Te, 11% on Pt", "1.21: down, empty, 64% on Mo, 23% on Te, 13% on Pt", "1.32: down, empty, 66% on Mo, 24% on Te, 10% on Pt"], "r²SCAN+rVV10 with spin–orbit coupling": ["0.07: empty", "0.62: empty", "0.71: empty", "0.76: empty", "0.83: empty"]}, "charge_correction_eV": 0.64, "nearest_atoms": ["Pt 0.00 0.00 1.46", "Mo 0.14 -2.06 -0.09", "Mo -1.71 1.15 -0.09", "Mo 1.88 1.08 -0.08", "Te 0.09 0.05 -1.83", "Te -1.63 -2.95 1.76", "Te -3.37 0.06 1.76", "Te 3.52 0.04 1.76", "Te 1.80 3.03 1.76", "Te -1.65 3.06 1.79", "Te 1.82 -2.95 1.79"], "next_states_found": [{"higher_by_eV": {"HSE06": 0.39}, "net_spin_μB": 3, "structure": "One Pt lies 0.40 Å inwards and 0.12 Å sideways from a site of Te, with 3 Mo at 2.56 (×2) and 2.60 Å and 1 Te at 3.17 Å."}]}, {"charge": 0, "method": "HSE06", "net_spin_μB": 0, "structure": "One Pt lies 0.21 Å inwards from a site of Te, with 3 Mo at 2.63 Å.", "Bader_charges_e": ["Pt -0.62"], "one_electron_levels_in_the_gap_eV": {"HSE06": ["1.37 (×2): empty, 66% on Mo, 23% on Te, 11% on Pt"], "r²SCAN+rVV10 with spin–orbit coupling": ["0.82 (×2): empty", "0.88 (×2): empty"]}, "nearest_atoms": ["Pt 0.00 0.00 1.53", "Mo 0.00 -2.07 -0.10", "Mo 1.79 1.04 -0.09", "Mo -1.79 1.04 -0.09", "Te 0.00 0.00 -1.84", "Te -1.73 2.98 1.76", "Te 1.72 -2.98 1.76", "Te -3.44 0.01 1.76", "Te 3.44 0.01 1.76", "Te 1.72 2.98 1.76", "Te -1.72 -2.98 1.76"], "next_states_found": [{"higher_by_eV": {"HSE06": 0.41}, "net_spin_μB": 2, "structure": "One Pt lies 0.36 Å inwards and 0.18 Å sideways from a site of Te, with 3 Mo at 2.56 (×2) and 2.66 Å and 1 Te at 3.22 Å."}]}, {"charge": -1, "method": "HSE06", "net_spin_μB": 1, "structure": "One Pt lies 0.32 Å inwards and 0.13 Å sideways from a site of Te, with 3 Mo at 2.59 (×2) and 2.63 Å and 1 Te at 3.24 Å.", "largest_moments_μB": ["Mo 0.74", "Mo 0.73", "Mo -0.50", "Pt 0.14", "Mo -0.09", "Mo -0.08"], "Bader_charges_e": ["Pt -0.65"], "one_electron_levels_in_the_gap_eV": {"HSE06": ["0.11: up, filled, 68% on Mo, 23% on Te, 9% on Pt", "0.48: up, filled, 63% on Mo, 26% on Te, 10% on Pt", "1.44: up, empty, 71% on Mo, 22% on Te, 8% on Pt", "0.29: down, filled, 66% on Mo, 27% on Te, 7% on Pt", "1.52: down, empty, 72% on Mo, 21% on Te, 6% on Pt"], "r²SCAN+rVV10 with spin–orbit coupling": ["0.07: filled", "0.15: filled", "0.24: filled", "0.51: filled", "0.93: empty", "0.99: empty"]}, "charge_correction_eV": 0.65, "nearest_atoms": ["Pt 0.00 0.00 1.42", "Mo -1.91 0.86 -0.11", "Mo 1.92 0.86 -0.11", "Mo 0.01 -2.16 -0.08", "Te 0.00 -0.08 -1.82", "Te -1.73 2.85 1.74", "Te 1.74 2.85 1.73", "Te -1.72 -3.09 1.76", "Te 1.73 -3.09 1.76", "Te 3.51 -0.14 1.79", "Te -3.50 -0.14 1.79"], "next_states_found": [{"higher_by_eV": {"HSE06": 0.41}, "net_spin_μB": 3, "structure": "One Pt lies 0.40 Å inwards and 0.14 Å sideways from a site of Te, with 3 Mo at 2.53, 2.60 and 2.64 Å and 1 Te at 3.17 Å. Its moments are opposed (a broken-symmetry state), so this isn't a true gap between multiplets."}]}, {"charge": -2, "method": "HSE06", "net_spin_μB": 2, "structure": "One Pt lies 0.40 Å inwards and 0.12 Å sideways from a site of Te, with 3 Mo at 2.55 and 2.62 (×2) Å and 1 Te at 3.15 Å.", "largest_moments_μB": ["Mo 1.01", "Mo 0.84", "Mo 0.84", "Mo -0.45", "Mo -0.45", "Pt 0.24", "Mo -0.23"], "Bader_charges_e": ["Pt -0.68"], "one_electron_levels_in_the_gap_eV": {"HSE06": ["0.16: up, filled, 66% on Mo, 23% on Te, 11% on Pt", "0.52: up, filled, 63% on Mo, 25% on Te, 11% on Pt", "0.74: up, filled, 68% on Mo, 25% on Te, 7% on Pt", "0.24: down, filled, 66% on Mo, 25% on Te, 10% on Pt", "0.45: down, filled, 66% on Mo, 27% on Te, 7% on Pt"], "r²SCAN+rVV10 with spin–orbit coupling": ["0.15: filled", "0.21: filled", "0.27: filled", "0.33: filled", "0.62: filled", "0.68: filled"]}, "charge_correction_eV": 2.6, "nearest_atoms": ["Pt 0.00 0.00 1.34", "Mo 1.82 1.05 -0.11", "Mo -2.00 0.89 -0.10", "Mo -0.23 -2.18 -0.10", "Te -0.08 -0.05 -1.81", "Te -1.81 2.89 1.72", "Te 1.60 -3.02 1.72", "Te 1.65 2.98 1.77", "Te 3.40 -0.06 1.77", "Te -1.89 -3.07 1.79", "Te -3.60 -0.10 1.79"], "next_states_found": [{"higher_by_eV": {"HSE06": 0.09}, "net_spin_μB": 0, "structure": "One Pt lies 0.40 Å inwards and 0.11 Å sideways from a site of Te, with 3 Mo at 2.56, 2.61 and 2.63 Å and 1 Te at 3.15 Å. Its moments are opposed (a broken-symmetry state), so this isn't a true gap between multiplets."}, {"higher_by_eV": {"HSE06": 0.35}, "net_spin_μB": 0, "structure": "One Pt lies 0.45 Å inwards and 0.21 Å sideways from a site of Te, with 3 Mo at 2.55 (×2) and 2.62 Å and 2 Te at 3.09 and 3.27 Å."}]}], "lowest_neutral_shapes_of_the_search": [{"method": "r²SCAN+rVV10, roughly, in the small cell", "above_the_lowest_eV": 0.0, "net_spin_μB": 0, "structure": "One Pt lies 0.26 Å inwards from a site of Te, with 3 Mo at 2.62 Å."}, {"method": "r²SCAN+rVV10, roughly, in the small cell", "above_the_lowest_eV": 1.56, "net_spin_μB": 0, "structure": "One Mo lies 0.22 Å from the sheet's middle plane, in a hollow, with 2 Mo at 2.59 and 2.68 Å, 1 Pt at 2.65 Å and 6 Te at 2.69 (×2), 2.74, 2.88, 2.91 and 3.44 Å. One Pt lies 0.68 Å from the sheet's middle plane, in a hollow, with 3 Mo at 2.52, 2.65 and 2.81 Å and 3 Te at 2.67, 2.71 and 2.73 Å. A site of Te is empty, and around it Mo–Mo is 3.28 Å, against 3.54 Å in the perfect sheet. A site of Mo is empty, and around it Te–Te is 3.36, 3.58, 3.62 (×2), 3.69 and 3.97 Å, against 3.54 and 3.59 Å in the perfect sheet. Those two sites are 2.72 Å apart. The sheet bends by 0.1 Å across the cell."}, {"method": "r²SCAN+rVV10, roughly, in the small cell", "above_the_lowest_eV": 1.82, "net_spin_μB": 0, "structure": "One Mo lies 0.14 Å from the sheet's middle plane, in a hollow, with 1 Pt at 2.47 Å, 2 Mo at 2.59 and 2.67 Å and 5 Te at 2.68, 2.71 (×2) and 2.92 (×2) Å. One Pt lies 0.61 Å inwards and 0.98 Å sideways from a site of Te, with 4 Mo at 2.48 (×2), 3.23 and 3.35 Å and 2 Te at 2.72 and 2.89 Å. A site of Mo is empty, and around it Te–Te is 3.54, 3.59 (×2), 3.66, 3.68 and 3.92 Å, against 3.54 and 3.59 Å in the perfect sheet. Those two sites are 2.72 Å apart."}, {"method": "r²SCAN+rVV10, roughly, in the small cell", "above_the_lowest_eV": 2.28, "net_spin_μB": 0, "structure": "One Te lies 1.34 Å inwards and 0.55 Å sideways from a site of Te, with 1 Pt at 2.60 Å and 3 Mo at 2.75 (×2) and 2.95 Å. One Mo lies 0.08 Å from the sheet's middle plane, in a hollow, with 2 Mo at 2.65 Å and 7 Te at 2.68 (×2), 2.71 (×2), 2.95 (×2) and 2.98 Å. One Pt lies 1.16 Å from the sheet's middle plane, in a hollow, with 3 Mo at 2.51 (×2) and 2.88 Å and 3 Te at 2.60 and 2.63 (×2) Å. A site of Te is empty, and around it Mo–Mo is 4.36 Å, against 3.54 Å in the perfect sheet. A site of Mo is empty, and around it Te–Te is 3.62 (×2), 3.77 and 3.98 Å, against 3.54 and 3.59 Å in the perfect sheet. Of the host's atoms, these have drawn together: Mo–Mo from 3.54 to 3.17 Å (×3) and Mo–Mo from 3.54 to 3.18 Å."}], "run_times": ["r²SCAN+rVV10 single point in our DFT code (36 atoms): 14 s on 4 vCPUs (AMD EPYC).", "r²SCAN+rVV10 rough relaxations of the search, up to eight in turn, in our DFT code, 20 runs (36 atoms): 77 to 1,020 s each on 4 vCPUs (AMD EPYC, Intel Xeon).", "relaxations with a learned potential, and not DFT (36 atoms): 7 s on one shared H100.", "relaxations with the learned potential PET-MAD, and not DFT (36 atoms): 76 s on 16 vCPUs (AMD EPYC).", "r²SCAN+rVV10 single point in our DFT code, 7 runs (108 atoms): 46 to 200 s each on 16 vCPUs (AMD EPYC, Intel Xeon).", "r²SCAN+rVV10 relaxation in our DFT code, 12 runs (108 atoms): 129 to 733 s each on 16 vCPUs (AMD EPYC, Intel Xeon).", "HSE06 single point in our DFT code (108 atoms): 14 s on one H100.", "HSE06 relaxation in our DFT code, 12 runs (108 atoms): 12 to 61 s each on one H200.", "HSE06 relaxation in our DFT code, 4 runs (108 atoms): 241 to 1,148 s each on 16 vCPUs (AMD EPYC, Intel Xeon).", "HSE06 search for a lower electronic state in our DFT code (108 atoms): 2,973 s on 32 vCPUs (Intel Xeon).", "r²SCAN+rVV10 search for a lower electronic state in our DFT code, 5 runs (108 atoms): 557 to 2,455 s each on 16 vCPUs (AMD EPYC, Intel Xeon).", "r²SCAN+rVV10 search for a lower electronic state in our DFT code, in which at least one calculation stopped for want of memory, 2 runs (108 atoms): 332 to 601 s each on 16 vCPUs (Intel Xeon).", "r²SCAN+rVV10 search for a lower electronic state in our DFT code (108 atoms): 84 s on one H100.", "screened hybrid single point in our DFT code (108 atoms): 43 s on one H200.", "screened hybrid single point with a search for a lower electronic state in our DFT code (108 atoms): 78 s on one H100.", "rev-vdW-DF2 single point in our DFT code (108 atoms): 26 s on 16 vCPUs (AMD EPYC).", "rev-vdW-DF2 relaxation with a search for a lower electronic state in our DFT code, 5 runs (108 atoms): 79 to 426 s each on 16 vCPUs (AMD EPYC, Intel Xeon).", "r²SCAN+rVV10 spin–orbit single point in our DFT code (108 atoms): 17 s on one H100.", "r²SCAN+rVV10 spin–orbit single point with a search for a lower electronic state in our DFT code, 2 runs (108 atoms): 77 to 129 s each on one H100.", "HSE06 search for a lower electronic state in our DFT code, 4 runs (108 atoms): 48 to 61 s each on one H200.", "screened hybrid single point with a search for a lower electronic state in our DFT code, 4 runs (108 atoms): 59 to 196 s each on one H200.", "r²SCAN+rVV10 spin–orbit single point with a search for a lower electronic state in our DFT code, 3 runs (108 atoms): 25 to 66 s each on one H200.", "r²SCAN+rVV10 search for a lower electronic state in our DFT code (108 atoms): 27 s on one H200."]}